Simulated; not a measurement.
{"formula": "BaPd4P2", "space_group": "P4_2/mnm", "property": "plasma frequency and Fermi velocity", "method": {"name": "r²SCAN", "program": "The DFT code and BoltzTraP2 26.3.1", "known_error": "In our tests on 28 metals, its plasma frequencies missed the measured ones by 13% in the median and were mostly too high, most of all in the magnets Fe and FeSn, at 1.7 and 2.6 times the measured."}, "notes": ["BoltzTraP2 interpolated the bands from 3678 irreducible k-points. The sums over the Fermi surface are at 300 K, without spin–orbit coupling. The plasma frequency is Drude's, unscreened. All electrons are taken to have one mean free path λ, which isn't calculated. Correlations that make electrons heavier are left out."], "caution": "The crystal's structure or ground state is in some doubt; see the notes after the results.", "structure": {"cell": {"a": 8.271, "c": 3.63}, "sites": [["Ba", "2a", 0, 0, 0], ["Pd", "8i", 0.158, 0.598, 0], ["P", "4f", 0.2761, 0.2761, 0]], "relaxed_in": "r²SCAN", "starting_structure": "a guess, made by putting other elements into a known structure and scaling its cell"}, "values": {"plasma_frequency_eV": 3.78, "rms_fermi_velocity_1e5_m_per_s": 4.45, "resistivity_times_mean_free_path_1e-16_ohm_m2": 16.4, "lowest_plasma_frequency_eV": 3.46, "highest_plasma_frequency_eV": 4.34, "resistivity_times_mean_free_path_along_best_axis_1e-16_ohm_m2": 14.8, "resistivity_times_mean_free_path_along_worst_axis_1e-16_ohm_m2": 17.4}, "ground_state": {"method": "r²SCAN", "program": "dft", "energy_above_hull_meV_per_atom": 70, "magnetic_order": "none"}, "notes_on_the_results": {"notes": ["The plasma frequency is 3.46 eV in the ab plane and 4.34 along c, with a root mean square of 3.78. On their own k-mesh, these sums have 0.49 states per eV and atom at the Fermi level.", "The resistivity times λ is 17.4 × 10⁻¹⁶ Ω m² in the ab plane and 14.8 along c, with a harmonic mean of 16.4.", "The remaining notes are on the crystal's structure and ground state.", "Another structure of this formula, one from Alexandria in space group Cmmm, lies 36 meV per atom below the crystal."]}, "run_times": {"this_property": ["r²SCAN single point with band energies, 16 runs (14 atoms, 192 k-points): from 12 s (bands at 45 k-points) to 59 s (bands at 736 k-points) on 16 vCPUs, summing to 9.5 min.", "BoltzTraP2, band interpolation and Boltzmann transport, 5 runs (14 atoms, 7 bands): from 3 s (45 irreducible k-points) to 15 s (1,404 irreducible k-points) on 4 vCPUs (AMD EPYC), summing to 29 s.", "BoltzTraP2, band interpolation and Boltzmann transport (14 atoms, 7 bands, 3,678 irreducible k-points): 45 s on 32 vCPUs (AMD EPYC).", "Together these used 3.0 vCPU-hours."]}}